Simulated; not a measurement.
{"formula": "CsPrS2", "space_group": "R-3m", "property": "point defect", "of": {"defect": "interstitial Cs"}, "method": {"name": "DD-RSH-CAM supercell at one k-point, with the atoms held where r²SCAN+rVV10 left them after a search in PBEsol, and corrected for its size", "program": "VASP 6.6.1, with our DFT code for the band gap and the permittivities, and pydefect 0.10.1 for the correction"}, "notes": ["Charges from +1 to −1 were calculated, in a supercell of 48 atoms whose images lie 12.0 Å apart. There, at one mean-value k-point, away from Γ, VASP relaxed six defect structures with PBEsol, and then, with r²SCAN+rVV10, the best at each charge that the defect held. A relaxation stops, often at its first step in the second functional, once it is predicted to gain under 4 meV more in the first or 8 meV in the second, and that gain is counted. One that runs out of steps may have up to 50 meV left. The size correction (after Kumagai and Oba) uses a static permittivity of 8.7 to 14.5 by axis.", "VASP then ran DD-RSH-CAM on two of the defect's structures and on the perfect cell, with the atoms held. Those are the states that were stable in r²SCAN or might become so, and the hybrid hasn't tested any other charge. The valence-band top is the perfect cell's highest level, moved by r²SCAN's step from its k-point to the true top, and the gap of 3.7 eV is DD-RSH-CAM's by our DFT code. The 4f electrons of Pr are held in the core, so any band edge, level or trapping that they would bring is left out. DD-RSH-CAM's share of exact exchange falls from 100% at short range to 22% at long range, which is the inverse of the crystal's electronic permittivity, and is half way between at 0.4 Å.", "Only its likeliest places were calculated, so a lower one may have been missed. Only the nearest neighbours are listed, so longer bonds may be left out.", "A shallow level's depth isn't the hybrid's own, since the model takes its mass and permittivity from the study in r²SCAN.", "The remaining notes are on the crystal's structure and ground state.", "Pr is calculated as trivalent, with its 4f electrons held in the core, so their moment and levels are left out. Its PAW file is pslibrary's, regenerated with an added f projector that was set by agreement with VASP.", "The gap in r²SCAN+rVV10 is usually too narrow, but the 4f levels that are left out, above all Pr's and Tb's, can really lie inside a wide gap, and make the real one narrower still."], "caution": "Some of these results are doubtful; see the notes after them.", "values": {"host_band_gap_eV": 3.72, "stable_charges": [1, 0], "transition_levels": [{"charges": "+1/0", "above_valence_band_eV": 3.67, "below_conduction_band_eV": 0.04, "kind": "shallow donor"}]}, "structure": {"cell": {"a": 4.242, "c": 24.194}, "sites": [["Cs", "3a", 0, 0, 0], ["Pr", "3b", 0, 0, 0.5], ["S", "6c", 0, 0, 0.23]], "relaxed_in": "r²SCAN+rVV10", "starting_structure": "a calculated one from the Materials Project"}, "ground_state": {"method": "r²SCAN+rVV10", "program": "our DFT code", "energy_above_hull_meV_per_atom": 0, "magnetic_order_without_4f_moments": "none"}, "notes_on_the_results": {"notes": ["As the Fermi level rises through the gap, the defect's charge goes from +1 to 0. (+1/0) is shallow: no deeper state of its electron was found, and a hydrogen-like model with a calculated band mass of 0.5 free-electron masses binds it by roughly 0.045 eV. No negative state was found to be stable in the gap.", "Counting from the valence-band top, the study from r²SCAN+rVV10's energies, in HSE06's gap of 3.0 eV, has (+1/0) shallow, about 0.045 eV from the conduction-band bottom by a hydrogen-like model.", "At a charge of +1, it has 4 S at 3.15 to 3.19 Å, 3 Cs at 3.28 Å and 1 Pr at 3.63 Å, and 3 Cs atoms have moved 0.7 to 0.8 Å away from it.", "In DD-RSH-CAM some of the charge is in a band at a charge of 0, so that state is left out.", "These further numbers aren't settled. A state at a charge of 0 isn't counted, since some of the charge is in a band. If it is counted, then by DD-RSH-CAM's own states, at +1 and 0, (+1/0) lies 0.26 eV below the conduction-band bottom. The energy of so spread an electron depends on the cell. At its one k-point, the perfect crystal's lowest empty level lies 0.15 eV above the conduction-band bottom, and the electron gains up to 0.33 eV by exchange with itself.", "Another form of this crystal is 3 meV per atom lower, so this one may be unstable to a distortion that this supercell can't hold."], "on_the_method": {"known_error": "This sort of defect wasn't checked systematically, but donors' levels deeper than 0.1 eV were 0.4 eV from measured ones on average, and anion vacancies' 0.2 eV."}}, "run_times": {"this_property": ["Our DFT code, r²SCAN DFPT permittivity and Born charges with their ground state (4 atoms, 196 k-points, 256-point k-mesh for the field's response in a reduced basis, 672-point k-mesh for the sum of the electric susceptibility): 2.2 min on 4 vCPUs (AMD EPYC).", "Our DFT code, RPA@r²SCAN dielectric matrix at one q-point with its ground state (4 atoms, 4 k-points, 1,128 empty bands, 150 eV screening cutoff): 9 s on 16 vCPUs (Intel Xeon).", "Our DFT code, DD-RSH-CAM single point (4 atoms, 81 k-points): 33 s on 16 vCPUs (Intel Xeon).", "Our DFT code, DD-RSH-CAM's screened stand-in single point with band energies (4 atoms, 81 k-points, bands at 1 k-point): 36 s on 16 vCPUs (Intel Xeon).", "Our DFT code, r²SCAN single point, 2 runs (4 atoms): 6 s (81 k-points) and 9 s (392 k-points) on 4 vCPUs (Intel Xeon).", "Our DFT code, r²SCAN single point with band energies, 3 runs (4 atoms): from 6 s (81 k-points, bands at 50 k-points) to 6 s (196 k-points, bands at 4 k-points) on 4 vCPUs (Intel Xeon), summing to 18 s.", "Our DFT code, HSE06 single point with band energies (4 atoms, 81 k-points, bands at 1 k-point): 16 s on 16 vCPUs (Intel Xeon).", "Our DFT code, r²SCAN DFPT Γ-point phonons, permittivity and Born charges with their ground state (4 atoms, 196 k-points, 256-point k-mesh for the field's response in a reduced basis, 672-point k-mesh for the sum of the electric susceptibility): 1.8 min on 16 vCPUs (Intel Xeon).", "pydefect, finite-size charge corrections, 7 runs: 2 to 3 s each on 4 vCPUs, summing to 16 s.", "Its runs, timed or not, include those on the perfect crystal, and the semilocal search for the defect's structures."]}}